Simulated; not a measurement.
{"property": "binding energies and charge levels of a defect pair", "host": "rock-salt MgO", "formula": "MgO", "space_group": "Fm-3m", "defect": "F on a site of O next to Sc on a site of Mg", "symbol": "F_O–Sc_Mg", "method": "The defects' values and the gaps are calculated by DFT, and not measured. The main ones are the hybrid HSE06's, with PBE0's and r²SCAN's beside them where those were obtained. The program is the DFT code, a plane-wave PAW code, at 420 eV, with one mean-value k-point in each supercell. In every functional the cell is held at r²SCAN's lattice, and the host's sites and the distances between them are r²SCAN's. At each charge r²SCAN relaxed many starts in the small cell (sites, bonds made or broken, spins and random moves), and the best of those in the main cell. HSE06 then relaxed the best few at the charges that might be stable, with further starts where a carrier might settle on one atom. PBE0, whose gap is wider, relaxed HSE06's lowest states again. Charged cells have Kumagai and Oba's correction (Phys. Rev. B 89, 195205), by our own code, with the static permittivity. Band edges are the perfect crystal's in the same functional, a hybrid's from a coarse mesh plus r²SCAN's change to a fine one, and they aren't shifted to the measured gap. As a check of the size, r²SCAN's lowest structures were relaxed again in the large cell. There is no spin–orbit coupling, dispersion term or vibrational energy. Each run's spin is collinear and fixed. Open shells with no net spin were tried only on dangling bonds in a covalent crystal, or where some moments had turned over by themselves. Holes on separate anions were mostly tried only with parallel spins, so their net spin is undecided.", "known_error": "Against 60 measured levels of pairs, most of them in Si and none a deep one in an oxide, this method's HSE06 missed by 0.09 eV on average and by at most 0.42, so close levels or spins may be in the wrong order, and 14 of the 60 came out metastable or at or beyond a band's edge. Against 18 measured binding energies HSE06 missed by 0.21 eV on average and by at most 0.74, nearly always binding too strongly. Other functionals' values weren't checked against measurements. Levels in wide-gap oxides and nitrides are probably less sure, since they move with the share of exact exchange. The large cell moved about 95% of r²SCAN's levels and bindings by 0.09 eV or less, though it tends to move a layered host's further. Searching 61 defects again, with three times the random moves, found a lower state in HSE06 for 5 of them, by 0.2 to 0.5 eV, and at 7 of 183 stable charges.", "definitions": "The two parts are nearest neighbours of their kinds of site, and an interstitial lies beside its partner or on an atom beside it. A binding energy is the separate parts' energy less the pair's, so it's positive where they attract. At a fixed charge the parts share it in the cheapest way that their counted states allow, which may leave a hole (h⁺) or an electron (e⁻) to the crystal. At a given Fermi level each has its own stable charge, and electrons come and go at that level. A neutral defect is the lowest of its neutral state and its charged ones with their carriers given to the crystal, at the band's edge or self-trapped. Each charge has the lowest sites, shape and spin that were found for it, so a level may join states on unlike sites. Levels are thermodynamic. Stable charges, structures and unlabelled values are HSE06's. A level at or just beyond an edge is of a localised state, and may lie inside the real gap, above all where HSE06's is too narrow. Another functional's values are for the same charges, from its own valence band, and may lie outside its own gap. They're left out where no such state was obtained in it, or its lowest isn't counted. A state isn't counted if a carrier has over 30% of its weight spread on the far half of the atoms, so shallow, hydrogen-like levels are missing, and such a donor or acceptor shows as charged across the gap. Nor is one in which the host breaks down at an extreme charge, by joining its anions with more holes than the parts bring or by further atoms leaving their sites, though most that have a milder charge's shape do count, as do most pairs with v_O at +2. Such states weren't searched in full. A state's energy is its cell's less the perfect cell's, with its electrons exchanged at the valence band's top and no reservoir for its atoms. Its nearest atoms are in Å from its middle. An atom's moment is the spin in its share of the cell, which can be a neighbour's dangling bond's. A small v is a vacancy.", "notes_with_values_in_HSE06_unless_they_name_another_method": ["Some of these results are doubtful; see the notes after them."], "band_gap_eV": {"HSE06": 6.54, "PBE0": 7.28, "r2SCAN": 5.68}, "binding_energies": {"at_fixed_charge": [{"reaction": "F_O(+1) + Sc_Mg(+1) → F_O–Sc_Mg(+2)", "binding_eV": {"HSE06": -0.72, "PBE0": -0.72, "r2SCAN": -0.71, "r2SCAN_in_the_large_cell": -0.7}}, {"reaction": "F_O(+1) + Sc_Mg(0) → F_O–Sc_Mg(+1)", "binding_eV": {"HSE06": 0.02, "PBE0": 0.02, "r2SCAN": 0.04, "r2SCAN_in_the_large_cell": 0.04}}, {"reaction": "F_O(+1) + Sc_Mg(0) + e⁻ → F_O–Sc_Mg(0)", "binding_eV": {"HSE06": 0.18}}], "by_fermi_level_in_HSE06": [{"fermi_level": "the valence band's top", "reaction": "F_O(+1) + Sc_Mg(+1) → F_O–Sc_Mg(+2)", "binding_eV": {"HSE06": -0.72}}, {"fermi_level": "mid-gap", "reaction": "F_O(+1) + Sc_Mg(+1) → F_O–Sc_Mg(+2)", "binding_eV": {"HSE06": -0.72}}, {"fermi_level": "the conduction band's bottom", "reaction": "F_O(+1) + Sc_Mg(0) + e⁻ → F_O–Sc_Mg(0)", "binding_eV": {"HSE06": 0.18}}], "between_neutral_defects_in_HSE06": {"binding_eV": {"HSE06": 0.18}, "with_their_carriers_in_the_crystal": ["F_O(+1)"]}, "further_apart_in_r2SCAN": {"charge": 2, "about": "Some pairings beyond nearest neighbours, on the nearest pair's kinds of site, each relaxed once at its spin, with no search. A negative energy means that it's bound more strongly.", "pairings": [{"sites_apart_Å": 3.64, "energy_above_the_nearest_pair_eV": {"r2SCAN": -0.35}}, {"sites_apart_Å": 4.7, "energy_above_the_nearest_pair_eV": {"r2SCAN": -0.39}}]}}, "stable_charges_in_HSE06": [2, 1, 0], "charge_transition_levels": [{"transition": "(+2/+1)", "above_valence_band_eV": {"HSE06": 5.53, "PBE0": 5.91, "r2SCAN": 4.8, "r2SCAN_in_the_large_cell": 4.81}, "below_conduction_band_in_HSE06_eV": 1.01}, {"transition": "(+1/0)", "above_valence_band_eV": {"HSE06": 6.38, "PBE0": 6.77, "r2SCAN": 5.52, "r2SCAN_in_the_large_cell": 5.52}, "below_conduction_band_in_HSE06_eV": 0.16}], "levels_at_or_just_beyond_an_edge_in_HSE06": [{"transition": "(0/-1)", "above_valence_band_eV": {"HSE06": 6.75, "r2SCAN": 6.06}, "below_conduction_band_in_HSE06_eV": -0.21}], "parts_alone": {"F_O": {"stable_charges_in_HSE06": [1], "charge_transition_levels": [], "levels_at_or_just_beyond_an_edge_in_HSE06": [{"transition": "(+1/-1)", "above_valence_band_eV": {"HSE06": 6.85, "PBE0": 7.25, "r2SCAN": 6.15, "r2SCAN_in_the_large_cell": 6.15}, "below_conduction_band_in_HSE06_eV": -0.31, "below_conduction_band_in_PBE0_eV": 0.03}]}, "Sc_Mg": {"stable_charges_in_HSE06": [1, 0], "charge_transition_levels": [{"transition": "(+1/0)", "above_valence_band_eV": {"HSE06": 6.27, "PBE0": 6.65, "r2SCAN": 5.56, "r2SCAN_in_the_large_cell": 5.56}, "below_conduction_band_in_HSE06_eV": 0.27}]}}, "states": [{"method": "HSE06", "charge": 2, "stable_for_fermi_levels_eV": [0.0, 5.53], "net_spin_μB": 0, "structure": "One F lies on a 6-fold site of O, with 5 Mg at 2.21 to 2.24 Å and 1 Sc at 2.24 Å. One Sc lies on a 6-fold site of Mg, with 5 O at 1.99 to 2.08 Å and 1 F at 2.24 Å. Those two atoms are 2.24 Å apart.", "energy_eV": {"HSE06": -460.316}, "of_which_Kumagai_Oba_correction_eV": 0.889, "nearest_atoms": ["F 0.00 1.12 0.00", "Sc 0.00 -1.12 0.00", "O 0.00 -3.10 0.00", "O 0.00 -0.97 -2.07", "O 2.07 -0.97 0.00", "O -2.07 -0.97 0.00", "O 0.00 -0.98 2.07", "Mg 0.00 3.33 0.00", "Mg -2.23 1.14 0.00", "Mg 0.00 1.14 -2.23", "Mg 0.00 1.14 2.23", "Mg 2.24 1.14 0.00", "O -2.07 1.10 -2.07", "O -2.07 1.10 2.07", "O 2.07 1.10 -2.07", "O -2.08 3.19 0.00", "O 2.07 1.10 2.07", "O 0.00 3.19 -2.08", "O 0.00 3.19 2.08", "O 2.08 3.19 0.00"]}, {"method": "HSE06", "charge": 1, "stable_for_fermi_levels_eV": [5.53, 6.38], "net_spin_μB": 1, "structure": "One Sc lies on a 6-fold site of Mg, with 5 O at 2.12 to 2.21 Å and 1 F at 2.26 Å. One F lies on a 6-fold site of O, with 5 Mg at 2.08 to 2.24 Å and 1 Sc at 2.26 Å. Those two atoms are 2.26 Å apart. Its largest moments, in μB, are 0.75 on Sc.", "energy_eV": {"HSE06": -454.787}, "of_which_Kumagai_Oba_correction_eV": 0.262, "nearest_atoms": ["Sc 0.00 0.00 1.13", "F 0.00 0.00 -1.13", "Mg 0.00 0.00 -3.21", "O -2.12 0.00 1.07", "O 2.12 0.00 1.07", "O 0.00 0.01 3.29", "O 0.00 -2.20 1.09", "O 0.00 2.21 1.09", "Mg 0.00 -2.23 -1.00", "Mg 2.23 0.00 -1.02", "Mg -2.23 0.00 -1.03", "Mg 0.00 2.24 -1.00", "O 0.00 -2.08 -3.08", "O 2.09 0.00 -3.09", "O -2.09 0.00 -3.09", "O 0.00 2.09 -3.08", "O 2.08 -2.07 -1.00", "O -2.08 -2.07 -1.00"]}, {"method": "HSE06", "charge": 0, "stable_for_fermi_levels_eV": [6.38, 6.54], "net_spin_μB": 2, "structure": "One F lies 0.58 Å from a 6-fold site of O, with 3 Mg at 1.94 to 1.98 Å and 1 Sc at 2.34 Å. One Sc lies on a 6-fold site of Mg, with 5 O at 2.20 to 2.27 Å and 1 F at 2.34 Å. Those two atoms are 2.34 Å apart. Its largest moments, in μB, are 0.94 on Sc, 0.20 on Mg, 0.19 on Mg and 0.17 on F.", "energy_eV": {"HSE06": -448.406}, "of_which_Kumagai_Oba_correction_eV": 0, "nearest_atoms": ["F 0.20 1.14 -0.20", "Sc -0.20 -1.14 0.20", "Mg 2.09 0.88 0.16", "Mg -0.15 0.88 -2.09", "Mg -0.15 3.05 0.14", "O -0.18 -1.32 2.39", "O -2.39 -1.32 0.17", "O -0.14 -1.21 -2.00", "O 2.00 -1.21 0.14", "O -0.17 -3.40 0.17", "O 2.00 0.86 -2.00", "O 1.98 2.99 0.16", "O -0.16 2.99 -1.98", "Mg -0.20 0.82 2.36", "Mg -2.36 0.82 0.19"], "next_state_found": {"method": "HSE06", "higher_by_eV": {"HSE06": 0.07}, "net_spin_μB": 0, "structure": "One F lies 0.70 Å from a 6-fold site of O, with 3 Mg at 1.89 to 2.06 Å, 1 Sc at 2.28 Å and 1 O at 2.45 Å. One Sc lies on a 6-fold site of Mg, with 5 O at 2.15 to 2.25 Å and 1 F at 2.28 Å. Those two atoms are 2.28 Å apart."}}, {"method": "HSE06", "charge": -1, "stable_for_fermi_levels_eV": null, "net_spin_μB": 1, "structure": "One F lies 0.85 Å from a 6-fold site of O, with 3 Mg at 1.85 to 2.02 Å, 1 Sc at 2.32 Å and 1 O at 2.38 Å. One Sc lies on a 6-fold site of Mg, with 5 O at 2.21 to 2.33 Å, 1 F at 2.32 Å and 2 Mg at 2.85 Å. Those two atoms are 2.32 Å apart. Its largest moments, in μB, are 0.72 on Sc.", "energy_eV": {"HSE06": -441.659}, "of_which_Kumagai_Oba_correction_eV": 0.094}], "search": {"charges_tried": [-2, -1, 0, 1, 2], "r2SCAN_relaxations_in_the_small_cell": 211, "r2SCAN_relaxations_in_the_main_cell": 24, "HSE06_relaxations": 6}, "host_crystal": {"lattice": "relaxed in r²SCAN", "primitive_cell_Å": ["2.1022 -2.1022 0.0000", "-2.1022 0.0000 -2.1022", "2.1022 2.1022 0.0000"], "atoms_Å": ["Mg 0.0000 0.0000 0.0000", "O 2.1022 0.0000 0.0000"], "static_permittivity_in_r2SCAN_xx_yy_zz": [9.8, 9.8, 9.8], "supercells": {"small": {"atoms": 78, "nearest_image_Å": 9.9}, "main": {"atoms": 160, "nearest_image_Å": 12.6, "matrix": [[1, 4, 5], [-1, -2, 3], [3, -2, -1]], "k_point": [0.23, -0.23, -0.25]}, "large": {"atoms": 350, "nearest_image_Å": 16}}}, "notes_on_the_results": {"notes_with_values_in_HSE06_unless_they_name_another_method": ["F_O–Sc_Mg(0) has another spin within 0.1 eV, so its spin is undecided."]}, "run_times": ["search of many r²SCAN relaxations, four at a time, in the small cell, 9 runs (78 atoms): 511 to 1,263 s each on 16 vCPUs (AMD EPYC, Intel Xeon).", "r²SCAN relaxation, in the main cell, 28 runs: 43 to 450 s each on 8 vCPUs (AMD EPYC, Intel Xeon).", "HSE06 band edges, in the primitive cell (2 atoms): 10 s on 32 vCPUs (AMD EPYC).", "r²SCAN band edges, in the primitive cell, 2 runs (2 atoms): 6 to 21 s each on 32 vCPUs (AMD EPYC).", "HSE06 relaxation, in the main cell, 7 runs: 5 to 16 s each on one H100.", "r²SCAN relaxation, in the large cell, 4 runs: 6 to 10 s each on one H100.", "PBE0 relaxation, in the main cell, 4 runs: 5 to 9 s each on one H100.", "PBE0 band edges, in the primitive cell (2 atoms): 7 s on 32 vCPUs (AMD EPYC)."]}